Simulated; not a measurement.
{"formula": "RbThSe2Cl", "space_group": "P2_1/m", "property": "refractive index and optical absorption", "method": {"name": "r²SCAN+rVV10 by independent particles, moved to HSE06's gap, without excitons, local fields, phonons or spin–orbit coupling", "program": "dft", "known_error": "In our tests on 54 crystals with direct gaps over 1.2 eV, it missed the refractive index measured below the gap by 3% on average, while Abbe numbers were about a quarter too high, and absorption near the edge was often only half the measured."}, "notes": ["The onsets share the error of HSE06's gap. In our tests on 150 semiconductors to which it gave 1 to 4 eV, HSE06 missed the measured gap by 0.3 eV on average, and was up to about 1 eV too narrow in ionic ones.", "Coordinates of k are in the reciprocal axes of the conventional cell.", "The remaining notes are on the crystal's structure and ground state.", "The gap in r²SCAN+rVV10 is typically 20 to 30% too narrow, by our tests."], "caution": "Some of these results are doubtful; see the notes after them.", "structure": {"cell": {"a": 9.144, "b": 4.304, "c": 9.198, "beta": 104.45}, "sites": [["Rb", "2e", 0.2429, 0.25, 0.3134], ["Th", "2e", 0.3318, 0.25, 0.8227], ["Se", "2e", 0.6461, 0.25, 0.375], ["Se", "2e", 0.6612, 0.25, 0.9538], ["Cl", "2e", 0.0296, 0.25, 0.7656]], "relaxed_in": "r²SCAN+rVV10", "starting_structure": "a calculated one from the Alexandria database"}, "values": {"refractive_index_at_long_wavelengths": 2.1, "electronic_permittivity": 4.39, "refractive_index_at_589_nm": 2.21, "refractive_index_at_589_nm_by_polarisation": {"at 6° from a": 2.06, "nearly perpendicular to the ab plane": 2.18, "along b": 2.36}, "birefringence_at_long_wavelengths": 0.23, "birefringence_at_589_nm": 0.3, "abbe_number": 13, "onset_of_direct_absorption_at_1_per_μm_eV": 3.51, "onset_above_band_gap_eV": 0.26, "onset_of_direct_absorption_at_10_per_μm_eV": 3.69, "direct_absorption_at_589_nm_per_μm": 0, "efficiency_of_an_ideal_solar_cell_0.5_μm_thick_by_direct_absorption_percent": 1.2}, "ground_state": {"method": "r²SCAN+rVV10", "program": "dft", "energy_above_hull_meV_per_atom": 62, "magnetic_order": "none"}, "notes_on_the_results": {"notes": ["Every transition is moved up by 0.42 eV, which makes the least direct gap 3.26 eV, as in HSE06. That is also its band gap, to within 0.02 eV.", "The transition across r²SCAN+rVV10's least direct gap, at the zone-boundary point k = (0.5, 0, 0), is forbidden or nearly so: its Kane energy 2|p|²/m is under 0.01 eV. The first transition at that point whose mean Kane energy is 1 eV or more lies 0.37 eV higher.", "Some polarisation reaches 1 per μm at 3.48 eV, and at 3.68 eV all of them do, a spread of 0.20 eV. The first polarisation lies at 6° from c and the last along a, 72° apart.", "Up to 10 eV, the mean ε₂, smoothed by 0.1 eV, has peaks of 6.6 at 4.5 eV and 5.8 at 7.9 eV.", "Spin–orbit coupling, which is left out, narrows the least direct gap by 0.09 eV, and may move the onsets by as much."]}, "run_times": {"this_property": ["HSE06 single point with band energies (10 atoms, 30 k-points, bands at 7 k-points): 36 s on 16 vCPUs (Intel Xeon).", "r²SCAN+rVV10 single point with independent-particle optics (10 atoms, 48 k-points, 144 bands, k·p interpolation between the k-points): 89 s on 4 vCPUs (Intel Xeon).", "r²SCAN+rVV10 single point with independent-particle optics (10 atoms, 48 k-points, 1 k-point for the optics, 49 empty bands): 42 s on 4 vCPUs (Intel Xeon).", "Together these used 18 vCPU-minutes."]}}